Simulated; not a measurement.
{"material": "amorphous SiO₂/largely crystalline HfO₂ with an oxide layer of 75% Rb and 25% Mg", "family": "dipole layers between amorphous silica and largely crystalline hafnia", "design": {"dopant": "Rb", "codopant": "Mg", "share": 25}, "added_cations_1e14_per_cm2": {"Mg": 1.81, "Rb": 5.44}, "method": "Learned potentials made this structure. NEP89 quenched the two films, and PET-MAD relaxed them, and then, with every mass set to 25 u, melted the middle of the stack at 5000 K, held it at 3200 K for 4.5 ps, cooled it to 1400 K in 9 ps and then to 100 K, and relaxed it. r²SCAN at 500 eV (PAW, Γ point, dipole correction) then relaxed it for up to 12 steps, towards 0.12 eV/Å. Atoms tagged 0 stayed where the potentials put them, and those tagged 2 moved as one body. The undoped stacks' and crystalline oxides' values were calculated beforehand in the DFT code, with the same PAW files. A threshold shift is the vacuum step of a blank, which is the same stack with a layer of HfO₂, less this stack's.", "check_against_measurements": "This method missed its check: for six elements, differences between mean shifts were 0.32 V off, where 0.25 was allowed and predicting no change gives 0.44. That supports a large change's direction, and not its size. The other quantities are unchecked. No measured shift was compared for Rb.", "limits": "There is no silicon channel, gate metal or fixed charge, and the layer was put at the interface by hand. The potentials have no explicit long-range electrostatics. PET-MAD's energies favour large dipoles more than r²SCAN's do, so it probably exaggerates differences between layers. The slab's free faces can set its gap. The melt's height is fixed by an assumed volume for each oxide, which the added thickness mostly repeats.", "note": "This is one small glass. Its step scatters from glass to glass by 0.6 to 1.2 V, depending on the layer, so only the mean of many is a prediction. A state's shares are as the DFT code divides it among the atoms, and another division would give other shares.", "zero_of_the_shifts": "The blank only adds HfO₂ to HfO₂, which should shift nothing, yet its vacuum step lies 0.26 ± 0.05 V from that of the stack with no layer, for an unknown cause. So the zero of these shifts is unsure by about that much, and those from the blank were mostly more negative than the measured ones.", "threshold_shift_of_all_cells_V": {"mean": -1.719, "standard_error": 0.12, "cells": 122, "mean_from_the_stack_with_no_layer": -1.463}, "r2SCAN": {"vacuum_step_hafnia_less_silica_eV": 2.197, "slab_gap_eV": 2.314, "highest_filled_state_shares": {"Si": 0.0, "O": 0.95, "Hf": 0.05, "Rb": 0.0, "Mg": 0.0}, "lowest_empty_state_shares": {"Si": 0.25, "O": 0.7, "Hf": 0.0, "Rb": 0.05, "Mg": 0.0}, "threshold_shift_V": -3.705, "largest_force_left_eV_per_angstrom": 0.075, "dopants": {"Mg": {"effective_coordination_number": 4.73, "oxygen_bond_angstrom": 2.046, "share_of_its_oxygens_on_Si": 0.4, "share_of_its_oxygens_on_Hf": 0.6}, "Rb": {"effective_coordination_number": 4.99, "oxygen_bond_angstrom": 2.925, "share_of_its_oxygens_on_Si": 0.6, "share_of_its_oxygens_on_Hf": 0.43}}, "Si_O_Si_bridges": 45, "oxygens_on_one_Si": 6, "O_O_bonds": 0}, "structure_from_the_learned_potentials": {"cell_angstrom": [10.5, 10.5, 29.0], "elements": "Si O O O O O O Si O Si O O Si O Si Si O O O O O O O Si O Si Si Si O Si O O Si O Si O O O Si Si O O O O O O Si Si O O O O O O Si Si O O O O O Si Si O O O O Si O Si O Si O Hf Hf O Hf Hf Hf O O Hf Hf O O Hf Hf O Hf O O O O O O O Hf O Hf Hf O O O Hf O O O O O O Hf O O Hf O O O Hf O O O Hf O O O Hf O Hf O O O O O O O Hf Hf O Hf Hf O O O O Rb Rb O O O Mg Mg O Rb Rb Rb O Rb", "tags": "0001010101010001011001101010100111000001011010011110001100101100101111101222212122212212112121222111122122112211111112222221122111212121122121111111111111111", "positions_angstrom": [[4.192, 7.309, 6.202], [10.113, 2.678, 6.878], [5.676, 0.878, 5.08], [4.461, 4.382, 12.072], [7.445, 2.252, 6.586], [4.112, 7.097, 12.051], [2.158, 2.069, 6.357], [5.361, 8.112, 11.681], [2.629, 6.923, 5.975], [10.241, 1.419, 11.521], [1.363, 6.406, 8.303], [2.631, 5.477, 10.489], [7.486, 5.762, 8.537], [6.693, 7.176, 8.424], [5.198, 10.013, 5.899], [8.189, 0.345, 9.746], [8.448, 8.192, 6.336], [7.676, 5.432, 10.091], [9.01, 7.461, 11.399], [10.499, 6.681, 5.935], [5.989, 3.708, 5.213], [3.092, 2.644, 10.781], [1.138, 7.756, 10.535], [3.377, 1.341, 7.153], [0.536, 7.402, 13.149], [1.363, 6.176, 6.675], [7.672, 1.402, 14.292], [5.959, 2.256, 5.963], [5.391, 9.568, 12.376], [1.162, 3.162, 7.039], [6.44, 9.789, 6.921], [0.145, 5.622, 10.832], [1.345, 6.222, 9.91], [9.317, 0.186, 10.885], [8.837, 1.728, 7.183], [5.156, 6.067, 5.843], [8.263, 9.516, 8.739], [6.666, 4.734, 7.583], [5.213, 7.354, 9.04], [9.011, 3.721, 12.963], [4.788, 8.552, 5.296], [5.062, 1.71, 12.154], [4.971, 5.964, 9.856], [4.737, 2.256, 7.063], [6.702, 0.463, 10.397], [1.644, 3.34, 8.594], [6.424, 5.077, 5.989], [6.143, 0.522, 11.954], [7.478, 0.608, 12.823], [2.934, 2.658, 13.522], [10.342, 3.992, 13.771], [8.926, 6.031, 7.853], [8.643, 1.626, 8.791], [3.774, 10.405, 6.569], [3.837, 2.82, 12.234], [7.914, 6.255, 11.472], [4.245, 7.67, 7.8], [7.83, 5.786, 5.488], [5.14, 8.534, 10.117], [1.404, 4.589, 6.352], [8.272, 5.158, 12.575], [0.073, 7.084, 11.699], [8.938, 6.659, 6.343], [8.978, 0.225, 6.571], [0.555, 1.088, 12.83], [2.813, 1.052, 8.65], [9.33, 2.771, 11.637], [2.098, 2.174, 9.645], [0.798, 1.471, 10.233], [4.057, 5.669, 11.187], [6.636, 7.162, 11.952], [8.029, 9.513, 7.129], [0.396, 9.89, 17.029], [9.557, 1.53, 23.493], [4.309, 9.364, 22.392], [0.81, 7.925, 23.916], [6.058, 1.529, 23.494], [0.772, 3.312, 18.18], [9.557, 6.78, 23.492], [4.275, 9.511, 20.296], [2.559, 8.247, 22.099], [7.807, 9.367, 22.395], [2.558, 6.777, 23.489], [4.284, 4.391, 20.272], [0.804, 5.484, 23.859], [0.808, 4.113, 22.39], [9.582, 5.929, 19.769], [7.803, 5.486, 23.865], [2.642, 0.398, 19.822], [0.991, 9.682, 20.143], [7.809, 2.679, 23.919], [7.96, 2.403, 16.662], [6.058, 2.999, 22.104], [4.785, 2.085, 17.134], [7.809, 7.928, 23.92], [4.307, 7.925, 23.918], [7.806, 4.116, 22.393], [2.619, 4.476, 18.086], [7.675, 8.514, 18.491], [5.991, 0.35, 19.877], [7.785, 6.867, 19.898], [2.558, 2.997, 22.098], [4.306, 2.676, 23.918], [4.291, 8.309, 18.604], [7.803, 0.237, 23.868], [9.546, 0.278, 21.908], [0.71, 2.465, 16.286], [6.032, 7.259, 18.116], [0.81, 2.675, 23.917], [2.553, 0.273, 21.907], [2.516, 5.752, 19.729], [7.873, 4.381, 20.243], [4.296, 6.846, 19.98], [4.151, 3.085, 18.623], [9.631, 4.72, 18.106], [5.713, 9.818, 18.131], [6.325, 0.993, 15.025], [0.808, 9.363, 22.391], [9.556, 8.251, 22.104], [6.053, 0.276, 21.908], [0.804, 0.234, 23.86], [4.308, 4.114, 22.391], [2.554, 5.522, 21.906], [7.567, 9.531, 20.188], [8.143, 10.066, 17.243], [6.058, 6.777, 23.492], [6.052, 5.526, 21.906], [6.079, 5.725, 19.738], [6.955, 1.762, 19.052], [0.844, 6.929, 19.942], [4.308, 0.234, 23.863], [9.557, 7.68, 18.258], [6.059, 8.25, 22.104], [2.824, 9.742, 18.2], [9.545, 5.526, 21.907], [7.989, 3.298, 18.415], [9.606, 0.921, 16.8], [9.557, 3.001, 22.104], [2.558, 1.528, 23.491], [0.935, 8.578, 18.475], [4.307, 5.483, 23.862], [6.062, 4.326, 18.271], [9.752, 2.058, 18.576], [0.841, 4.357, 20.147], [8.735, 8.753, 14.173], [2.331, 9.585, 12.417], [7.817, 2.977, 13.807], [4.355, 1.589, 20.002], [2.201, 2.024, 18.784], [0.965, 2.49, 14.202], [6.456, 0.963, 16.96], [2.545, 7.257, 18.086], [0.831, 9.481, 8.376], [5.653, 3.945, 15.308], [3.047, 0.601, 15.86], [9.103, 0.85, 14.829], [0.861, 5.879, 15.493]]}, "structure_after_r2SCAN": {"cell_angstrom": [10.5, 10.5, 29.0], "elements": "Si O O O O O O Si O Si O O Si O Si Si O O O O O O O Si O Si Si Si O Si O O Si O Si O O O Si Si O O O O O O Si Si O O O O O O Si Si O O O O O Si Si O O O O Si O Si O Si O Hf Hf O Hf Hf Hf O O Hf Hf O O Hf Hf O Hf O O O O O O O Hf O Hf Hf O O O Hf O O O O O O Hf O O Hf O O O Hf O O O Hf O O O Hf O Hf O O O O O O O Hf Hf O Hf Hf O O O O Rb Rb O O O Mg Mg O Rb Rb Rb O Rb", "tags": "0001010101010001011001101010100111000001011010011110001100101100101111101222212122212212112121222111122122112211111112222221122111212121122121111111111111111", "positions_angstrom": [[4.192, 7.309, 6.202], [10.113, 2.678, 6.878], [5.676, 0.878, 5.08], [4.506, 4.375, 12.025], [7.445, 2.252, 6.586], [4.1, 7.092, 12.041], [2.158, 2.069, 6.357], [5.352, 8.114, 11.68], [2.629, 6.923, 5.975], [10.277, 1.406, 11.503], [1.363, 6.406, 8.303], [2.63, 5.451, 10.487], [7.486, 5.762, 8.537], [6.693, 7.176, 8.424], [5.198, 10.013, 5.899], [8.202, 0.342, 9.756], [8.448, 8.192, 6.336], [7.646, 5.396, 10.079], [8.98, 7.417, 11.332], [10.499, 6.681, 5.935], [5.989, 3.708, 5.213], [3.139, 2.63, 10.756], [1.141, 7.708, 10.604], [3.377, 1.341, 7.153], [0.416, 7.262, 13.186], [1.363, 6.176, 6.675], [7.785, 1.352, 14.293], [5.959, 2.256, 5.963], [5.406, 9.564, 12.38], [1.162, 3.162, 7.039], [6.44, 9.789, 6.921], [0.124, 5.573, 10.785], [1.345, 6.202, 9.922], [9.367, 0.165, 10.85], [8.837, 1.728, 7.183], [5.156, 6.067, 5.843], [8.263, 9.516, 8.739], [6.666, 4.734, 7.583], [5.213, 7.354, 9.04], [9.03, 3.684, 12.939], [4.788, 8.552, 5.296], [5.124, 1.718, 12.138], [4.948, 5.962, 9.827], [4.737, 2.256, 7.063], [6.721, 0.451, 10.402], [1.644, 3.34, 8.594], [6.424, 5.077, 5.989], [6.191, 0.512, 11.978], [7.549, 0.581, 12.798], [2.983, 2.679, 13.488], [10.368, 3.968, 13.722], [8.926, 6.031, 7.853], [8.643, 1.626, 8.791], [3.774, 10.405, 6.569], [3.892, 2.812, 12.212], [7.885, 6.219, 11.467], [4.245, 7.67, 7.8], [7.83, 5.786, 5.488], [5.134, 8.533, 10.112], [1.404, 4.589, 6.352], [8.275, 5.122, 12.554], [0.017, 7.009, 11.705], [8.938, 6.659, 6.343], [8.978, 0.225, 6.571], [0.652, 1.09, 12.769], [2.813, 1.052, 8.65], [9.344, 2.741, 11.603], [2.115, 2.179, 9.648], [0.795, 1.493, 10.188], [4.061, 5.664, 11.175], [6.603, 7.122, 11.929], [8.029, 9.513, 7.129], [0.606, 9.89, 16.886], [9.765, 1.555, 23.432], [4.517, 9.388, 22.331], [1.018, 7.949, 23.856], [6.266, 1.553, 23.433], [0.963, 3.318, 18.176], [9.765, 6.804, 23.431], [4.481, 9.534, 20.224], [2.767, 8.272, 22.039], [8.014, 9.391, 22.334], [2.766, 6.801, 23.428], [4.495, 4.424, 20.191], [1.012, 5.509, 23.798], [1.016, 4.138, 22.33], [9.777, 5.94, 19.721], [8.011, 5.511, 23.804], [2.848, 0.399, 19.774], [1.186, 9.704, 20.049], [8.017, 2.703, 23.858], [8.131, 2.423, 16.563], [6.266, 3.024, 22.043], [4.981, 2.156, 17.062], [8.017, 7.953, 23.859], [4.515, 7.95, 23.857], [8.014, 4.141, 22.332], [2.795, 4.486, 18.032], [7.883, 8.531, 18.457], [6.192, 0.364, 19.833], [7.994, 6.896, 19.845], [2.766, 3.021, 22.037], [4.514, 2.7, 23.857], [4.497, 8.327, 18.537], [8.011, 0.262, 23.807], [9.754, 0.302, 21.847], [0.866, 2.492, 16.224], [6.247, 7.274, 18.046], [1.018, 2.7, 23.856], [2.761, 0.297, 21.846], [2.718, 5.784, 19.673], [8.084, 4.398, 20.156], [4.499, 6.876, 19.909], [4.333, 3.103, 18.583], [9.826, 4.726, 18.036], [5.926, 9.83, 18.076], [6.463, 0.872, 15.022], [1.016, 9.388, 22.33], [9.764, 8.276, 22.043], [6.261, 0.301, 21.847], [1.012, 0.259, 23.8], [4.516, 4.139, 22.33], [2.762, 5.547, 21.845], [7.779, 9.565, 20.122], [8.353, 10.072, 17.172], [6.266, 6.802, 23.432], [6.26, 5.55, 21.845], [6.284, 5.748, 19.684], [7.144, 1.763, 18.952], [1.039, 6.951, 19.857], [4.516, 0.259, 23.802], [9.756, 7.683, 18.146], [6.267, 8.274, 22.043], [3.027, 9.758, 18.131], [9.753, 5.551, 21.846], [8.17, 3.316, 18.345], [9.801, 0.932, 16.75], [9.765, 3.026, 22.043], [2.766, 1.552, 23.43], [1.139, 8.594, 18.4], [4.515, 5.508, 23.801], [6.276, 4.36, 18.202], [9.932, 2.052, 18.503], [1.033, 4.371, 20.073], [8.729, 8.659, 14.596], [2.193, 9.367, 13.008], [7.851, 2.929, 13.772], [4.556, 1.605, 19.926], [2.391, 2.02, 18.724], [1.039, 2.501, 14.183], [6.636, 0.982, 16.956], [2.747, 7.267, 18.011], [0.79, 9.522, 8.627], [5.836, 4.036, 15.347], [3.223, 0.707, 15.877], [9.249, 0.829, 14.754], [0.702, 5.801, 15.644]]}, "run_times": ["melt and quench of 2 cells with the learned potential PET-MAD, 64 runs (157 atoms): 2,213 to 6,063 s each on 4 vCPUs (AMD EPYC, Intel Xeon).", "r²SCAN relaxation, 122 runs (157 atoms): 121 to 1,077 s each on 16 vCPUs (AMD EPYC, Intel Xeon).", "HSE06 single point, 4 runs (157 atoms): 434 to 821 s each on 16 vCPUs (AMD EPYC, Intel Xeon)."]}